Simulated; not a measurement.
{"formula": "Zr2O(AsO4)2", "space_group": "C2/m", "property": "electric field gradients and quadrupole couplings", "method": {"name": "r²SCAN", "program": "dft", "known_error": "In our tests on 74 crystals, 83 quadrupole couplings of various elements lay typically 10% from the measured ones, and within 25% four times in five, though small ones can be far off."}, "notes": ["The gradients are for atoms at rest. Vzz is the tensor's principal value of largest size. A coupling is the size of eQVzz/h, for the isotope's tabulated quadrupole moment Q (Stone, IAEA, INDC(NDS)-0833, 2021). A site's number counts its element's sites in the structure's order.", "The remaining notes are on the crystal's structure and ground state.", "The gap in r²SCAN is typically 20 to 30% too narrow, by our tests."], "caution": "Some of these results are doubtful; see the notes after them.", "structure": {"cell": {"a": 14.041, "b": 6.864, "c": 10.437, "beta": 132.33}, "sites": [["Zr", "4i", 0.0447, 0, 0.3599], ["Zr", "4i", 0.1502, 0, 0.0946], ["As", "4i", 0.25, 0, 0.8375], ["As", "4i", 0.373, 0, 0.5437], ["O", "4i", 0.042, 0, 0.1564], ["O", "4i", 0.1115, 0, 0.6247], ["O", "4i", 0.168, 0, 0.9055], ["O", "4i", 0.2446, 0, 0.5265], ["O", "4i", 0.3221, 0, 0.3444], ["O", "8j", 0.0377, 0.3003, 0.3509], ["O", "8j", 0.1608, 0.3019, 0.0969]], "relaxed_in": "r²SCAN", "starting_structure": "a guess, made by putting other elements into another crystal's structure, and relaxing or resizing it with learned potentials"}, "values": {"sites": {"Zr1": {"Vzz_1e21_V_per_m2": -6.61, "asymmetry": 0.85, "isotope": "91Zr", "quadrupole_coupling_size_MHz": 28.1, "highest_NQR_line_MHz": 7.63}, "Zr2": {"Vzz_1e21_V_per_m2": 5.84, "asymmetry": 0.97, "isotope": "91Zr", "quadrupole_coupling_size_MHz": 24.8, "highest_NQR_line_MHz": 6.6}, "As1": {"Vzz_1e21_V_per_m2": 7.72, "asymmetry": 0.55, "Vzz_axis": "along c", "isotope": "75As", "quadrupole_coupling_size_MHz": 58.1, "highest_NQR_line_MHz": 30.5}, "As2": {"Vzz_1e21_V_per_m2": -2.26, "asymmetry": 0.84, "Vzz_axis": "along b", "isotope": "75As", "quadrupole_coupling_size_MHz": 17.0, "highest_NQR_line_MHz": 9.46}, "O1": {"Vzz_1e21_V_per_m2": 2.39, "asymmetry": 0.04, "isotope": "17O", "quadrupole_coupling_size_MHz": 1.48, "highest_NQR_line_MHz": 0.444}, "O2": {"Vzz_1e21_V_per_m2": 11.8, "asymmetry": 0.35, "isotope": "17O", "quadrupole_coupling_size_MHz": 7.32, "highest_NQR_line_MHz": 2.15}, "O3": {"Vzz_1e21_V_per_m2": 11.3, "asymmetry": 0.35, "isotope": "17O", "quadrupole_coupling_size_MHz": 7.01, "highest_NQR_line_MHz": 2.05}, "O4": {"Vzz_1e21_V_per_m2": 13.1, "asymmetry": 0.02, "isotope": "17O", "quadrupole_coupling_size_MHz": 8.11, "highest_NQR_line_MHz": 2.43}, "O5": {"Vzz_1e21_V_per_m2": 12.3, "asymmetry": 0.16, "isotope": "17O", "quadrupole_coupling_size_MHz": 7.6, "highest_NQR_line_MHz": 2.27}, "O6": {"Vzz_1e21_V_per_m2": 13.0, "asymmetry": 0.08, "isotope": "17O", "quadrupole_coupling_size_MHz": 8.06, "highest_NQR_line_MHz": 2.41}, "O7": {"Vzz_1e21_V_per_m2": 13.4, "asymmetry": 0.05, "isotope": "17O", "quadrupole_coupling_size_MHz": 8.29, "highest_NQR_line_MHz": 2.49}}}, "ground_state": {"method": "r²SCAN", "program": "dft", "energy_above_hull_meV_per_atom": 0, "magnetic_order": "none"}, "notes_on_the_results": {"notes": ["By Löwdin's projections, As1's p orbital along the axis of Vzz holds 0.65 electrons, and the two across it 0.64 each on average; As2's p orbital along the axis of Vzz holds 0.65 electrons, and the two across it 0.64 each on average. These counts move charge from anions to cations, so they compare only between sites with like neighbours, and to about 0.03 electron. In our tests an imbalance of under 0.2 electron followed the gradient poorly.", "Where the asymmetry is near 1, Vzz's sign and axis say little.", "The remaining notes are on the crystal's structure and ground state.", "Learned potentials relaxed some other structures of this formula and put them higher, and DFT didn't calculate them, so one may still be lower."]}, "run_times": {"this_property": ["r²SCAN single point with electric field gradients (26 atoms, 108 k-points): 13 s on 16 vCPUs (AMD EPYC).", "r²SCAN single point (26 atoms, 108 k-points): 17 s on 16 vCPUs (AMD EPYC).", "Together these used 8.0 vCPU-minutes."]}}